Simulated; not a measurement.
{"formula": "Ta4NbGe3", "space_group": "I4/mcm", "property": "optical response and colour of a metal", "method": {"name": "r²SCAN", "program": "dft", "known_error": "In our tests on 21 metals, its reflectance near 633 nm missed the measured one by 4 percentage points in the median, but by 19 to 28 in copper, TiN and AuAl₂, and in an earlier test by 38 in VN."}, "notes": ["The spectrum is that of independent particles, without local fields or spin–orbit coupling. The free electrons' damping isn't calculated, but taken as 0.1 eV. The transitions between bands are smeared by 0.1 eV, and their lifetimes, which would smooth peaks and dips, are left out.", "A reflectance is a flat surface's at normal incidence, and the colour is that of its mirror reflection in daylight. They and ε are means over polarisations. The film is free-standing and has that mean ε, and the sunlight is AM1.5G. The sphere is far smaller than the wavelength, and a value for a range is a mean over photon energy.", "The lowest plasmon is taken as the first energy at which ε₁ rises through zero with an ε₂ under 2, or under 5 if that zero is sharp. The strongest peak of energy loss can lie far higher. Over 8 eV ε₁ often grazes zero, so the plasmon can be many eV wide, and another zero could have counted. Its energy hasn't been tested against measurement."], "values": {"unscreened_plasma_energy_of_free_electrons_eV": 2.59, "least_unscreened_plasma_energy_over_polarisations_eV": 2.34, "polarisation_of_plasmon_and_onset": "along c", "lowest_plasmon_eV": 20.84, "interband_onset_eV": null, "reflectance_percent": {"450 nm": 52, "550 nm": 52, "633 nm": 55, "650 nm": 55}, "permittivity_at_633_nm": {"ε1": 5.1, "ε2": 26}, "interband_ε2": {"0.5 eV": 73, "0.75 eV": 47, "1 eV": 39, "1.25 eV": 29, "1.5 eV": 25, "2 eV": 25, "3 eV": 16, "5 eV": 12}, "colour_CIELAB": {"L*": 78, "a*": 2, "b*": 1, "C*": 2}, "sunlight_absorbed_by_an_opaque_piece_percent": 44, "daylight_through_a_10_nm_film_percent": 20, "width_of_hyperbolic_range_eV": 0.0, "absorption_of_a_small_sphere_in_water_um2_per_um3": {"400 to 700 nm": 12, "700 to 1350 nm": 4.5}, "mean_interband_ε2_from_800_to_2500_nm": 40}, "structure": {"cell": {"a": 10.131, "c": 5.138}, "sites": [["Ta", "16k", 0.0747, 0.2225, 0], ["Nb", "4b", 0, 0.5, 0.25], ["Ge", "4a", 0, 0, 0.25], ["Ge", "8h", 0.1668, 0.6668, 0]], "relaxed_in": "r²SCAN", "starting_structure": "a calculated one, made by putting other elements into a structure from the Materials Project or the Crystallography Open Database and relaxing it with the learned potential PET-OMat"}, "ground_state": {"method": "r²SCAN", "program": "dft", "energy_above_hull_meV_per_atom": 29, "magnetic_order": "none"}, "notes_on_the_results": {"notes": ["The free electrons' plasma energy is 2.59 eV (2.3 across c and 3.0 along c). The plasmon is given for light polarised along c, where the crystal conducts best. That polarisation's ε₁ first rises through zero at 1.20 eV, but with an ε₂ of 33 that is too damped to count as a plasmon. The lowest zero that is sharp, or has little loss, is the plasmon at 20.84 eV.", "Up to 8 eV, the mean ε₂ of the transitions between bands has a local peak of 12 at 7.2 eV. For light polarised along c, the ε₂ of the transitions between bands is already over 1 at 0.3 eV, the lowest energy that is looked at, so no onset is given. A clear window, in which it stays under 1 just above the plasmon, is looked for only where the plasmon lies under 5 eV.", "At 633 nm, depending on the polarisation, it reflects 54% across c and 57% along c, a contrast of 3 points.", "The absorption of a small sphere of it in water has no strong, clear peak between 0.5 and 5 eV, but rises to 37 μm² per μm³ by 5 eV. The sphere's plasmon needs ε₁ near −3.5 and a small ε₂.", "From 3.87 eV to 4.80 eV, ε₁ is negative for one polarisation and positive for another, and that is the widest of several such stretches. But to count as hyperbolic it has to be larger in size than ε₂ in both, and no such range is 0.05 eV wide. Within that stretch it comes nearest at 4.16 eV, where ε is 2.3 + 14i across c and −2.5 + 14i along c."]}, "run_times": {"this_property": ["r²SCAN single point with independent-particle optics (16 atoms, 320 k-points, 80-point k-mesh for the optics, 238 bands, k·p interpolation between the k-points): 2.3 min on 4 vCPUs (AMD EPYC)."]}}